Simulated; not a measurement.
{"formula": "Pb2MnTeO6", "space_group": "Fm-3m", "property": "electric field gradients and quadrupole couplings", "method": {"name": "r²SCAN+U (U = 1.7 eV on Mn)", "program": "dft", "known_error": "In our tests on 74 crystals, none a known magnet or with a U, 83 quadrupole couplings lay typically 10% from the measured ones, but small ones can be far off, and in four salts with nearly degenerate d orbitals Fe's Mössbauer splittings were mostly 1.6 to 3 times too large."}, "notes": ["The gradients are for atoms at rest. Vzz is the tensor's principal value of largest size. A coupling is the size of eQVzz/h, for the isotope's tabulated quadrupole moment Q (Stone, IAEA, INDC(NDS)-0833, 2021).", "Spin–orbit coupling is left out, which can move the gradients at and beside Pb and Te. In our tests it moved some heavy elements' by next to nothing, and Bi's in Bi₂Se₃ by over half.", "We haven't compared a gradient at Pb with measurement, so the known error doesn't cover it.", "The gradients are those of the magnetic state, whose order, uneven filling of the orbitals or slight distortion can give a site a gradient or an asymmetry that the structure's symmetry forbids. Where it makes a site's atoms differ, the largest is given. An NQR line leaves out the hyperfine field of that order, which would split it.", "The remaining notes are on the crystal's structure and ground state.", "In our tests on oxides, the gap in r²SCAN with a U missed measured ones by 0.5 eV on average, and was about as often too wide as too narrow.", "With spin–orbit coupling a gap in r²SCAN+U is usually too narrow, so it needn't be nearer the real one than the gap without.", "r²SCAN+U can choose the wrong magnetic order, or give one to a crystal that really has none."], "values": {"sites": {"Pb": {"Vzz_1e21_V_per_m2": -0.14, "asymmetry": 0.0}, "Mn": {"Vzz_1e21_V_per_m2": -0.051, "asymmetry": 0.0, "isotope": "55Mn", "quadrupole_coupling_size_MHz": 0.411, "highest_NQR_line_MHz": 0.123}, "Te": {"Vzz_1e21_V_per_m2": 0.071, "asymmetry": 0.0}, "O": {"Vzz_1e21_V_per_m2": 10.1, "asymmetry": 0.0, "Vzz_axis": "along ⟨100⟩ (along its bonds to Mn and Te)", "isotope": "17O", "quadrupole_coupling_size_MHz": 6.24, "highest_NQR_line_MHz": 1.87}}}, "structure": {"cell": {"a": 8.099}, "sites": [["Pb", "8c", 0.25, 0.25, 0.25], ["Mn", "4a", 0, 0, 0], ["Te", "4b", 0.5, 0.5, 0.5], ["O", "24e", 0.262, 0, 0]], "relaxed_in": "r²SCAN+U (U = 1.7 eV on Mn)", "starting_structure": "a calculated one from the Open Quantum Materials Database"}, "ground_state": {"method": "r²SCAN+U", "program": "dft", "energy_above_hull_meV_per_atom": 27, "magnetic_order": "antiferromagnetic"}, "notes_on_the_results": {"notes": ["Among the atoms of O, Vzz lies along 3 different directions.", "By Löwdin's projections, O's p orbital along the axis of Vzz holds 1.54 electrons, and the two across it 1.78 each on average. These counts move charge from anions to cations, so they compare only between sites with like neighbours, and to about 0.03 electron. In our tests such counts followed large changes of a gradient, but not always those of about 10%."]}, "run_times": {"this_property": ["r²SCAN+U single point with electric field gradients (20 atoms, 150 k-points, spin-polarised): 16 s on 16 vCPUs (AMD EPYC).", "r²SCAN+U single point (20 atoms, 150 k-points, spin-polarised): 21 s on 16 vCPUs (AMD EPYC).", "Together these used 9.9 vCPU-minutes."]}}